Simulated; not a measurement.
{"formula": "Zr5Ge3", "space_group": "I4/mcm", "property": "plasma frequency and Fermi velocity", "method": {"name": "r²SCAN", "program": "The DFT code and BoltzTraP2 26.3.1", "known_error": "In our tests on 28 metals, its plasma frequencies missed the measured ones by 13% in the median and were mostly too high, most of all in the magnets Fe and FeSn, at 1.7 and 2.6 times the measured."}, "notes": ["BoltzTraP2 interpolated the bands from 452 irreducible k-points. The sums over the Fermi surface are at 300 K, without spin–orbit coupling. The plasma frequency is Drude's, unscreened. All electrons are taken to have one mean free path λ, which isn't calculated. Correlations that make electrons heavier are left out."], "values": {"plasma_frequency_eV": 2.47, "rms_fermi_velocity_1e5_m_per_s": 2.2, "resistivity_times_mean_free_path_1e-16_ohm_m2": 19.7, "lowest_plasma_frequency_eV": 1.72, "highest_plasma_frequency_eV": 2.77, "resistivity_times_mean_free_path_along_best_axis_1e-16_ohm_m2": 16.0, "resistivity_times_mean_free_path_along_worst_axis_1e-16_ohm_m2": 35.9}, "structure": {"cell": {"a": 7.1, "c": 12.553}, "sites": [["Zr", "4c", 0, 0, 0], ["Zr", "16l", 0.1616, 0.6616, 0.1502], ["Ge", "4a", 0, 0, 0.25], ["Ge", "8h", 0.3645, 0.8645, 0]], "relaxed_in": "r²SCAN", "starting_structure": "a calculated one from the Alexandria database"}, "ground_state": {"method": "r²SCAN", "program": "dft", "energy_above_hull_meV_per_atom": 62, "magnetic_order": "none"}, "notes_on_the_results": {"notes": ["The plasma frequency is 2.77 eV in the ab plane and 1.72 along c, with a root mean square of 2.47. On their own k-mesh, these sums have 0.95 states per eV and atom at the Fermi level.", "The resistivity times λ is 16.0 × 10⁻¹⁶ Ω m² in the ab plane and 35.9 along c, with a harmonic mean of 19.7.", "The remaining notes are on the crystal's structure and ground state.", "The crystal lies 62 meV per atom above another structure of this formula, one from the Materials Project in space group P6_3/mcm."]}, "run_times": {"this_property": ["r²SCAN single point with band energies, 7 runs (16 atoms, 144 k-points): from 9 s (bands at 30 k-points) to 32 s (bands at 320 k-points) on 16 vCPUs (AMD EPYC), summing to 2.7 min.", "BoltzTraP2, band interpolation and Boltzmann transport, 4 runs (16 atoms, 10 bands): from 3 s (30 irreducible k-points) to 5 s (452 irreducible k-points) on 4 vCPUs (AMD EPYC), summing to 14 s.", "Together these used 44 vCPU-minutes."]}}